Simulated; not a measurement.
{"formula": "Tl3VSe4", "space_group": "I-43m", "property": "orbital make-up of the electronic states", "method": {"name": "r²SCAN+rVV10, with Löwdin's projections of the states", "program": "our DFT code", "known_error": "In our tests on 61 crystals, our DFT code and VASP agreed within 0.05 eV on a centre and 1 point on a share nine times in ten, but another choice of orbitals often changes a share by 10 to 60% of itself, and typically moves a centre by 0.1 eV, or by 0.3 for an early metal's d and 0.7 for a metal's p."}, "notes": ["Our DFT code projects the states on free atoms' orbitals, made orthogonal by Löwdin's method, and our own script averages over energy, so counts and shares are approximate.", "A shell's centre is the mean energy of the middle 80% of its filled states, over all its element's atoms, and its marks are the means around their 10% and 90% points. Its count includes its share of the bonds, so a formally empty shell has one too.", "Energies are from the valence-band top, and states are counted down to −17 eV. A shell may have gaps between its marks, so its centre is a mean and needn't be a level. Weight in a distant band can pull a mark far out, and the centre too.", "The shares of the highest filled and the lowest empty state are means over any states that are degenerate with them. Those within 0.3 eV can differ, since a flatter band nearby can outweigh that state.", "The rest of the states lies in shells that aren't named, such as most elements' outer s, or in no orbital, as between the atoms. Most metals' empty p shells aren't projected on, so their neighbours' counts and shares take in part of that weight.", "These states are calculated without spin–orbit coupling, which would split Se 4p and Tl 6p.", "The remaining notes are on the crystal's structure and ground state.", "The gap in r²SCAN+rVV10 is typically 20 to 30% too narrow, by our tests."], "structure": {"cell": {"a": 7.729}, "sites": [["Tl", "6b", 0, 0.5, 0.5], ["V", "2a", 0, 0, 0], ["Se", "8c", 0.1703, 0.1703, 0.1703]], "relaxed_in": "r²SCAN+rVV10", "starting_structure": "a calculated one from the Materials Project"}, "values": {"filled_shells": {"Tl 6s": {"electrons_per_atom": 1.8, "centre_eV": -3.96, "lower_mark_eV": -5.5, "upper_mark_eV": -0.4}, "Tl 6p": {"electrons_per_atom": 1.0, "centre_eV": null, "lower_mark_eV": null, "upper_mark_eV": -0.8}, "V 3d": {"electrons_per_atom": 3.7, "centre_eV": -1.56, "lower_mark_eV": -4.4, "upper_mark_eV": -0.4}, "Se 4p": {"electrons_per_atom": 4.4, "centre_eV": -1.59, "lower_mark_eV": -3.7, "upper_mark_eV": -0.3}}, "shares_within_0.3_eV_of_the_valence_band_top_percent": {"Se 4p": 71, "Tl 6s": 14, "V 3d": 11, "Tl 6p": 2, "the rest": 2}, "shares_within_0.3_eV_of_the_conduction_band_bottom_percent": {"V 3d": 69, "Se 4p": 18, "Tl 6p": 9, "Tl 6s": 1, "the rest": 3}, "shares_of_the_highest_filled_state_percent": {"Se 4p": 77, "Tl 6s": 15, "V 3d": 4, "Tl 6p": 2, "the rest": 2}, "shares_of_the_lowest_empty_state_percent": {"V 3d": 74, "Se 4p": 14, "Tl 6p": 10, "the rest": 2}}, "ground_state": {"method": "r²SCAN+rVV10", "program": "our DFT code", "energy_above_hull_meV_per_atom": 0, "magnetic_order": "none"}, "notes_on_the_results": {"notes": ["Part of Tl 6p lies far down, among the s bands, which pull its lower mark down to −12.0 eV, and can pull its centre too, which comes out at −3.79 eV, so neither is given as a value."]}, "run_times": {"this_property": ["Our DFT code, r²SCAN+rVV10 single point with density of states (8 atoms, 5×5×5 k-mesh, 10×10×10 k-mesh for the density of states): 12 s on 16 vCPUs (AMD EPYC)."]}}